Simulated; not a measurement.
{"formula": "K5CuO2Se", "space_group": "P4/mmm", "property": "spin–orbit splittings at the band edges", "method": {"name": "r²SCAN with spin–orbit coupling", "program": "dft", "known_error": "In our tests on 11 semiconductors with no atom heavier than tellurium, r²SCAN's split-off energies were typically 5% under the measured ones (in Carrier and Wei, arXiv:cond-mat/0403409), while its gaps are usually too narrow, and its spin splittings have had only one test against measurement (Sakano et al., arXiv:1205.3005)."}, "notes": ["The bands, and so the gap, were made self-consistent with spin–orbit coupling, with no atom moved.", "The crystal has an inversion, which with time reversal keeps every level twofold, so no band's spins are split.", "The remaining notes are on the crystal's structure and ground state.", "r²SCAN+rVV10 puts Cu's and Ag's filled d levels too high, so such a compound's gap is typically 0.6 to 1.1 eV too narrow, and can close."], "structure": {"cell": {"a": 5.233, "c": 8.752}, "sites": [["K", "1a", 0, 0, 0], ["K", "4i", 0, 0.5, 0.2561], ["Cu", "1b", 0, 0, 0.5], ["O", "2g", 0, 0, 0.2966], ["Se", "1c", 0.5, 0.5, 0]], "relaxed_in": "r²SCAN+rVV10", "starting_structure": "a calculated one, made by putting other elements into a structure from the Materials Project or the Crystallography Open Database and relaxing it with the learned potential PET-OMat"}, "values": {"r²SCAN_gap_without_the_coupling_eV": 1.52, "r²SCAN_gap_with_the_coupling_eV": 1.48, "valence_top_at": "Z", "conduction_bottom_at": "Γ", "valence_spin_splitting_meV": 0, "valence_spin_splitting_coefficient_α_eV_Å": 0, "conduction_spin_splitting_meV": 0, "conduction_spin_splitting_coefficient_α_eV_Å": 0}, "ground_state": {"method": "r²SCAN+rVV10", "program": "dft", "energy_above_hull_meV_per_atom": 0, "magnetic_order": "none"}, "notes_on_the_results": {"notes": ["Without the coupling, neither edge is a threefold level that lies clear of the other bands, so no split-off energy is given."]}, "run_times": {"this_property": ["r²SCAN single point, 2 runs (9 atoms): 8 s (36 k-points) and 14 s (150 k-points) on 4 vCPUs (Intel Xeon).", "r²SCAN single point with band energies, 2 runs (9 atoms, 36 k-points): 8 s (bands at 16 k-points) and 12 s (bands at 46 k-points) on 4 vCPUs (Intel Xeon).", "r²SCAN+SOC single point with band energies (9 atoms, 36 k-points, with a search for the band edges over many further k-points): 9 s on 16 vCPUs (AMD EPYC).", "Together these used 5.2 vCPU-minutes."]}}